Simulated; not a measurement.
{"formula": "Cs4Rb3TlI8", "space_group": "R-3m", "property": "electric field gradients and quadrupole couplings", "method": {"name": "r²SCAN+rVV10", "program": "dft", "known_error": "In our tests on 74 crystals, 83 quadrupole couplings of various elements lay typically 10% from the measured ones, and within 25% four times in five, though small ones can be far off."}, "notes": ["The gradients are for atoms at rest. Vzz is the tensor's principal value of largest size. A coupling is the size of eQVzz/h, for the isotope's tabulated quadrupole moment Q (Stone, IAEA, INDC(NDS)-0833, 2021). A site's number counts its element's sites in the structure's order.", "Spin–orbit coupling is left out, which can move the gradients at and beside Tl and I. In our tests it moved some heavy elements' by next to nothing, and Bi's in Bi₂Se₃ by over half.", "We haven't compared a gradient at Tl with measurement, so the known error doesn't cover it.", "The remaining notes are on the crystal's structure and ground state.", "Without spin–orbit coupling, the gap in r²SCAN+rVV10 of a halide of Tl or Pb is typically about 10% too narrow.", "With spin–orbit coupling a gap in r²SCAN+rVV10 is usually too narrow, so it needn't be nearer the real one than the gap without."], "structure": {"cell": {"a": 10.494, "c": 25.892}, "sites": [["Cs", "3a", 0, 0, 0], ["Cs", "9e", 0.5, 0, 0], ["Rb", "9d", 0.5, 0, 0.5], ["Tl", "3b", 0, 0, 0.5], ["I", "6c", 0, 0, 0.2449], ["I", "18h", 0.1637, 0.8363, 0.5769]], "relaxed_in": "r²SCAN+rVV10", "starting_structure": "a calculated one from the Alexandria database"}, "values": {"sites": {"Cs1": {"Vzz_1e21_V_per_m2": -1.53, "asymmetry": 0.0, "isotope": "133Cs", "quadrupole_coupling_size_MHz": 0.127, "highest_NQR_line_MHz": 0.027}, "Cs2": {"Vzz_1e21_V_per_m2": -2.13, "asymmetry": 0.46, "isotope": "133Cs", "quadrupole_coupling_size_MHz": 0.177, "highest_NQR_line_MHz": 0.037}, "Rb": {"Vzz_1e21_V_per_m2": 0.9, "asymmetry": 0.38, "isotope": "87Rb", "quadrupole_coupling_size_MHz": 2.91, "highest_NQR_line_MHz": 1.49}, "Tl": {"Vzz_1e21_V_per_m2": 1.07, "asymmetry": 0.0}, "I1": {"Vzz_1e21_V_per_m2": -0.005, "asymmetry": 0.0, "Vzz_axis": "along c", "isotope": "127I", "quadrupole_coupling_size_MHz": 0.087, "highest_NQR_line_MHz": 0.026}, "I2": {"Vzz_1e21_V_per_m2": 5.29, "asymmetry": 0.0, "Vzz_axis": "along its bonds to Cs and Tl", "isotope": "127I", "quadrupole_coupling_size_MHz": 88.0, "highest_NQR_line_MHz": 26.4}}}, "ground_state": {"method": "r²SCAN+rVV10", "program": "dft", "energy_above_hull_meV_per_atom": 29, "magnetic_order": "none"}, "notes_on_the_results": {"notes": ["By Löwdin's projections, I1's p orbital along the axis of Vzz holds 1.86 electrons, and the two across it 1.86 each on average; I2's p orbital along the axis of Vzz holds 1.79 electrons, and the two across it 1.85 each on average. These counts move charge from anions to cations, so they compare only between sites with like neighbours, and to about 0.03 electron. In our tests an imbalance of under 0.2 electron followed the gradient poorly."]}, "run_times": {"this_property": ["r²SCAN+rVV10 single point with electric field gradients (16 atoms, 4×4×4 k-mesh): 21 s on 16 vCPUs (Intel Xeon).", "r²SCAN+rVV10 single point (16 atoms, 4×4×4 k-mesh): 21 s on 16 vCPUs (Intel Xeon).", "Together these used 11 vCPU-minutes."]}}